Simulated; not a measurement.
{"formula": "La9Ni5O19", "space_group": "Fmm2", "property": "magnetic ground state among collinear orders", "method": {"name": "r²SCAN+U (U = 2.4 eV on Ni)", "program": "dft", "known_error": "On oxides and halides with a U in our tests, it told rightly whether a magnet has a net moment or is an antiferromagnet in 158 of 184, missed measured ordered moments by 0.3 μB on average, and gave an order to 10 of 11 that really have none. Its competing phases and elements may have used any of our builds. Put on one zero, their energies agreed within 0.13 meV per atom in nine of ten, but about one magnetic run in fifty ended in another state."}, "notes": ["The moments are spins alone, and a site's is that within a sphere whose radius is about 0.4 of its atom's shortest bond.", "A label such as Ni1 counts that element's sites, in the structure's order.", "In our tests on oxides of divalent Mn or Ni, the gap in r²SCAN with a U was mostly too narrow, by up to 1.8 eV."], "caution": "Some of these results are doubtful; see the notes after them.", "values": {"magnetic_order": "antiferromagnetic", "kind_of_order_is_decided_in_this_method": true, "net_moment_μB_per_formula_unit": 0.0, "site_moments_μB": {"Ni1": [1.11, -1.11], "Ni2": [1.57, -1.57], "Ni3": [1.61, -1.61], "O1": [0.16, -0.16], "O3": [0.03, -0.03], "O4": [0.05, -0.05], "O5": [0.04, -0.04], "O6": [0.05, -0.05]}, "list_of_orders": [{"order": "spins opposed in none of the Ni2–Ni3 pairs at 3.89 Å, none of the Ni1–Ni2 pairs at 3.90 Å, all of the Ni3–Ni3 pairs at 3.92 Å and none of the Ni2–Ni3 pairs at 6.66 Å", "energy_meV_per_magnetic_atom": -1.6}, {"order": "spins opposed in none of the Ni2–Ni3 pairs at 3.89 Å, none of the Ni1–Ni2 pairs at 3.90 Å, all of the Ni3–Ni3 pairs at 3.92 Å and all of the Ni2–Ni3 pairs at 6.66 Å", "energy_meV_per_magnetic_atom": -1.6}, {"order": "parallel spins", "energy_meV_per_magnetic_atom": 0}, {"order": "the ground state's order (spins opposed in all of the Ni2–Ni3 pairs at 3.89 Å, none of the Ni1–Ni2 pairs at 3.90 Å, all of the Ni3–Ni3 pairs at 3.92 Å and none of the Ni2–Ni3 pairs at 6.66 Å)", "energy_meV_per_magnetic_atom": 19.0}, {"order": "spins opposed in all of the Ni2–Ni3 pairs at 3.89 Å, all of the Ni1–Ni2 pairs at 3.90 Å, all of the Ni3–Ni3 pairs at 3.92 Å and none of the Ni2–Ni3 pairs at 6.66 Å", "energy_meV_per_magnetic_atom": 81}]}, "structure": {"cell": {"a": 5.441, "b": 27.926, "c": 12.404}, "sites": [["La", "4a", 0, 0, 0], ["La", "8c", 0, 0.0906, 0.4573], ["La", "8c", 0, 0.1042, 0.7362], ["La", "8c", 0, 0.1993, 0.2372], ["La", "8c", 0, 0.2018, 0.9632], ["Ni", "4a", 0, 0, 0.6105], ["Ni", "8c", 0, 0.0986, 0.1069], ["Ni", "8c", 0, 0.199, 0.5946], ["O", "4a", 0, 0, 0.4477], ["O", "8b", 0.25, 0.25, 0.1097], ["O", "8c", 0, 0.0825, 0.9209], ["O", "8c", 0, 0.1149, 0.2755], ["O", "8c", 0, 0.1908, 0.7749], ["O", "8c", 0, 0.2118, 0.4216], ["O", "16e", 0.2335, 0.0497, 0.617], ["O", "16e", 0.2488, 0.1475, 0.581]], "relaxed_in": "r²SCAN+U (U = 2.4 eV on Ni)", "starting_structure": "a calculated one from the Materials Project"}, "ground_state": {"method": "r²SCAN+U", "program": "dft", "energy_above_hull_meV_per_atom": 66}, "notes_on_the_results": {"notes": ["By their coarse meshes of k-points, the list's energies can be several meV off.", "Spins are parallel out to 3.87 Å, and opposed in all of the Ni2–Ni3 pairs at 3.91 Å and in all of the Ni3–Ni3 pairs at 3.94 Å. The pairs that O bridges at over 140° are Ni–O–Ni at 3.87 Å (173°), all parallel; and Ni–O–Ni at 3.91 Å (166°) and 3.94 Å (169°), all opposed.", "This is the lowest state found from 25 collinear starts. The list's distances and energies, per Ni, are from rougher runs with fewer k-points, on the structure relaxed from parallel spins. With the two compared states relaxed and with the full k-points, this state lies 4.6 meV per Ni below parallel spins. The order that is lowest in the list has no final run to set against this one, so the pattern of the opposed spins is in doubt. The list leaves out further states, from +0.1 up.", "This order ends lower than in the list, after a relaxation that shifts atoms by up to 0.07 Å.", "The electrons with a U may settle in several states, and this is the lowest that a search found in this cell."]}}